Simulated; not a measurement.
{"formula": "V2Se", "space_group": "P4/nmm", "property": "relaxed structure and formation energy", "method": {"name": "r²SCAN+rVV10", "program": "dft", "known_error": "On layered crystals in our tests, it missed measured formation enthalpies by 0.08 eV per atom and volumes by 1.9% on average. Its competing phases and elements may have used one too. Put on one zero, their energies agreed within 0.13 meV per atom in nine of ten, but about one magnetic run in fifty ended in another state."}, "notes": ["A learned potential took the relaxation's first steps, and DFT finished it. No distortion of lower symmetry was looked for, except any that an order of spins or orbitals brings, so the crystal may be unstable against one.", "The hull is built from a list of measured and predicted phases of these elements, in the same method. Most of those were relaxed by a learned potential and then loosely by DFT, which in a few left the potential's cell as it was.", "In our tests the cohesive energies of 22 transition metals missed by 0.4 eV per atom on average, and a compound carries its elements' errors in proportion.", "The states at the Fermi level are averaged over about 0.1 eV.", "A label such as V1 counts that element's sites, in the structure's order.", "The formation energy is relative to bcc V and trigonal Se.", "r²SCAN+rVV10 can give a metal moments that are too large, or that the real one lacks, and can choose the wrong order."], "caution": "Some of these results are doubtful; see the notes after them.", "structure": {"origin_choice": 2, "cell": {"a": 3.141, "c": 9.664}, "sites": [["V", "2c", 0.25, 0.25, 0.0715], ["V", "2c", 0.25, 0.25, 0.777], ["Se", "2c", 0.25, 0.25, 0.3446]], "relaxed_in": "r²SCAN+rVV10", "before_relaxation": {"source": "a calculated one, made by putting other elements into a structure from the Materials Project or the Crystallography Open Database and relaxing it with the learned potential PET-OMat", "space_group": "P4/nmm", "origin_choice": 2, "cell": {"a": 3.153, "c": 9.956}, "sites": [["V", "2c", 0.25, 0.25, 0.0687], ["V", "2c", 0.25, 0.25, 0.783], ["Se", "2c", 0.25, 0.25, 0.3359]]}}, "values": {"formation_energy_eV_per_atom": -0.537, "energy_above_hull_meV_per_atom": 172, "cohesive_energy_eV_per_atom": 4.73, "band_gap_eV": 0.0, "states_at_fermi_level_per_eV_per_atom": 0.51, "unenhanced_sommerfeld_coefficient_mJ_per_K2_per_mol_of_atoms": 1.19, "density_g_per_cm3": 6.3, "volume_Å3_per_atom": 15.89, "magnetic_order": "antiferromagnetic", "kind_of_order_is_decided_in_this_method": false, "net_moment_μB_per_formula_unit": 0.0, "dimensions_of_bonding": 2, "is_polar": false, "nearest_neighbours_Å": {"V–Se": 2.51, "V–V": 2.62}, "neighbours": {"V1": "13 V at 2.62 to 3.14 Å and 1 Se at 2.64 Å", "V2": "4 Se at 2.51 Å and 9 V (4 at 2.66, 1 at 2.85 and 4 at 3.14 Å)", "Se": "5 V (4 at 2.51 and 1 at 2.64 Å)"}, "lowest_mixture_of_other_formulas": [{"formula": "VSe", "space_group": "P6_3/mmc", "share_of_atoms": 0.667, "formation_energy_eV_per_atom": -1.064, "structure_is_from": "the Materials Project"}, {"formula": "V", "share_of_atoms": 0.333}], "energy_above_that_mixture_meV_per_atom": 172}, "notes_on_the_results": {"notes": ["The strongest bonds, judged by their lengths, form layers, and the shortest contact between those is Se–Se at 3.74 Å.", "Another structure of this formula, one built by analogy in space group C2/m, lies 65 meV per atom below the crystal. That structure has a formation energy of −0.602 eV per atom and 15.7 Å³ per atom, and is listed with 12 atoms in its primitive cell. On its own mesh of k-points, that structure's gap is zero in r²SCAN+rVV10 (a full calculation may find another magnetic order, and a gap that differs by about 1 eV).", "The magnetic order is undecided, since the lowest states are too close to rank with confidence."]}, "run_times": {"relaxation_and_ground_state": ["r²SCAN+rVV10 single point, 6 runs (spin-polarised): from 24 s (6 atoms, 100 k-points) to 1.8 min (6 atoms, 324 k-points, light settings) on 4 vCPUs (AMD EPYC), summing to 6.2 min.", "r²SCAN+rVV10 relaxation, 5 runs (spin-polarised): from 8 s (6 atoms, 392 k-points, 8 steps) to 28 s (6 atoms, 968 k-points, 6 steps) on 16 vCPUs (AMD EPYC), summing to 92 s.", "r²SCAN+rVV10 single point, 7 runs (light settings): from 6 s (6 atoms, 324 k-points) to 15 s (12 atoms, 162 k-points, spin-polarised) on 4 vCPUs (AMD EPYC), summing to 74 s.", "r²SCAN+rVV10 single point, 8 runs (12 atoms, spin-polarised, light settings): from 7 s to 16 s (both of those: 192 k-points) on 16 vCPUs, summing to 79 s.", "r²SCAN+rVV10 single point with band energies (12 atoms, 484 k-points, bands at 147 k-points, spin-polarised): 22 s on 16 vCPUs (AMD EPYC).", "Together these used 81 vCPU-minutes."]}}